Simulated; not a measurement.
{"formula": "YBi3V4O16", "space_group": "C222", "property": "piezoelectric response", "method": {"name": "r²SCAN, from the Berry phases and stresses of strained cells, the Born charges and the vibrations at Γ, at 0 K", "program": "dft", "known_error": "In our tests of r²SCAN on three crystals like wurtzite, d₃₃ was 2 to 20% from the measured one, and a soft crystal's coefficients, or those whose electrons' and atoms' parts largely cancel, can be much further off."}, "notes": ["The coefficients are the independent ones of one domain, in Voigt's notation, with x along a and y in the plane of a and b. e is for a held strain, and d for a free crystal. Both change sign in the inverted crystal.", "The values leave out spin–orbit coupling.", "The remaining notes are on the crystal's structure and ground state.", "With spin–orbit coupling a gap in r²SCAN is usually too narrow, so it needn't be nearer the real one than the gap without."], "structure": {"cell": {"a": 6.401, "b": 10.256, "c": 10.285}, "sites": [["Y", "2a", 0, 0, 0], ["Bi", "2c", 0.5, 0, 0.5], ["Bi", "4k", 0.25, 0.25, 0.2472], ["V", "2b", 0, 0.5, 0], ["V", "2d", 0, 0, 0.5], ["V", "4k", 0.25, 0.25, 0.7556], ["O", "8l", 0.0811, 0.1574, 0.8463], ["O", "8l", 0.0814, 0.3408, 0.6635], ["O", "8l", 0.17, 0.0911, 0.4093], ["O", "8l", 0.174, 0.4106, 0.0893]], "relaxed_in": "r²SCAN", "starting_structure": "a guess, made by putting other elements into another crystal's structure, and relaxing or resizing it with learned potentials"}, "values": {"largest_longitudinal_e_C_per_m2": 0.04, "largest_longitudinal_d_pC_per_N": 1.0, "largest_shear_d_pC_per_N": 4.6, "size_of_hydrostatic_d_pC_per_N": 0.0, "largest_longitudinal_g_mV_m_per_N": 3.3, "largest_thickness_coupling_k2_percent": 0.0, "largest_shear_thickness_coupling_k2_percent": 0.2, "largest_clamped_film_e31f_C_per_m2": 0.21, "largest_harvesting_figure_GPa": 0.15, "e_C_per_m2": {"e14": -0.19, "e25": 0.19, "e36": 0.1}, "d_pC_per_N": {"d14": -2.2, "d25": 4.6, "d36": 2.6}, "elastic_constants_GPa": {"C11": 296, "C12": 90.4, "C13": 91.2, "C22": 142, "C23": 120, "C33": 143, "C44": 85.0, "C55": 40.2, "C66": 40.4}}, "ground_state": {"method": "r²SCAN", "program": "dft", "energy_above_hull_meV_per_atom": 3, "magnetic_order": "none"}, "notes_on_the_results": {"notes": ["The longitudinal e is largest in size along (x, y, z) = (0.58, 0.58, 0.58), at +0.04 C/m². Of that, 0.00 comes from the electrons with the atoms held, and +0.04 from the atoms' shifts.", "A plate's most nearly longitudinal thickness vibration has a coupling k² of under 0.1%, however the plate is cut. A shear thickness vibration's k² is up to 0.2%, with the normal along (x, y, z) = (0.00, 0.69, 0.73). Its motion is along (x, y, z) = (1.00, 0.00, 0.00), with an e of 0.14 C/m² in size and a stiffness at zero field of 40.3 GPa. The static permittivity along that normal is 30.6.", "In a film that its substrate holds in the plane, the transverse coefficient e₃₁,f, which is the charge on its faces for a stretch in the plane, is up to 0.21 C/m² in size, with the film's normal along (x, y, z) = (0.49, 0.72, 0.50). With that normal, e₃₁,f is −0.21 C/m² for a stretch along (x, y, z) = (0.85, −0.26, −0.47), against +0.09 for one across that. Of the −0.21, −0.06 comes from the electrons with the atoms held, and −0.15 from the atoms' shifts, to which the vibration at 127 cm⁻¹ (61% O and 32% V, by kinetic energy) gives −0.09. The harvesting figure e₃₁,f²/ε is up to 0.15 GPa, with the normal along (x, y, z) = (0.46, 0.67, 0.59), where the film's relative permittivity is 33.0.", "In size, the largest longitudinal d is 1.0 pC/N, along (x, y, z) = (0.58, 0.58, 0.58). The largest voltage coefficient g of a plate with electrodes on its faces, which is d over the free crystal's permittivity, both along its normal, is 3.3 mV m/N, along (x, y, z) = (0.56, 0.56, 0.62). The largest shear coefficient of any cut is 4.6 pC/N in size, with the field along b, and the shear in the plane normal to the field. The crystal isn't polar, so an equal pressure on all sides gives no polarisation.", "The remaining notes are on the crystal's structure and ground state.", "Without spin–orbit coupling, a wide gap in r²SCAN of an oxide of Bi is typically within about 10% of the measured edge of absorption."]}, "run_times": {"this_property": ["r²SCAN DFPT Γ-point phonons, permittivity and Born charges with their ground state (24 atoms, 32 k-points, further k-points of its own for the field's response): 92 s on 16 vCPUs (Intel Xeon).", "r²SCAN single point with Berry-phase polarisation, 7 runs (24 atoms, 48 k-points): 38 to 77 s each on 4 vCPUs (Intel Xeon), summing to 5.8 min.", "Together these used 48 vCPU-minutes."]}}